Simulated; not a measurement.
{"formula": "CsZn2InCl6", "space_group": "C2/c", "property": "electric field gradients and quadrupole couplings", "method": {"name": "r²SCAN+rVV10", "program": "dft", "known_error": "In our tests on 74 crystals, 83 quadrupole couplings of various elements lay typically 10% from the measured ones, and within 25% four times in five, though small ones can be far off."}, "notes": ["The gradients are for atoms at rest. Vzz is the tensor's principal value of largest size. A coupling is the size of eQVzz/h, for the isotope's tabulated quadrupole moment Q (Stone, IAEA, INDC(NDS)-0833, 2021). A site's number counts its element's sites in the structure's order.", "Spin–orbit coupling is left out, which can move the gradients at and beside In. In our tests it moved some heavy elements' by next to nothing, and Bi's in Bi₂Se₃ by over half.", "The remaining notes are on the crystal's structure and ground state.", "The gap of a halide in r²SCAN+rVV10 is typically 25 to 35% too narrow, by our tests."], "caution": "Some of these results are doubtful; see the notes after them.", "values": {"sites": {"Cs": {"Vzz_1e21_V_per_m2": 6.19, "asymmetry": 0.05, "isotope": "133Cs", "quadrupole_coupling_size_MHz": 0.513, "highest_NQR_line_MHz": 0.11}, "Zn": {"Vzz_1e21_V_per_m2": 3.86, "asymmetry": 0.91, "isotope": "67Zn", "quadrupole_coupling_size_MHz": 11.4, "highest_NQR_line_MHz": 3.06}, "In": {"Vzz_1e21_V_per_m2": 3.17, "asymmetry": 0.08, "isotope": "115In", "quadrupole_coupling_size_MHz": 59.1, "highest_NQR_line_MHz": 9.84}, "Cl1": {"Vzz_1e21_V_per_m2": 10.5, "asymmetry": 0.56, "Vzz_axis": "towards a neighbouring Zn", "isotope": "35Cl", "quadrupole_coupling_size_MHz": 20.8, "highest_NQR_line_MHz": 10.9}, "Cl2": {"Vzz_1e21_V_per_m2": 10.8, "asymmetry": 0.81, "Vzz_axis": "at 29° to its shortest bond (to Zn)", "isotope": "35Cl", "quadrupole_coupling_size_MHz": 21.4, "highest_NQR_line_MHz": 11.8}, "Cl3": {"Vzz_1e21_V_per_m2": 11.9, "asymmetry": 0.24, "Vzz_axis": "towards a neighbouring Zn", "isotope": "35Cl", "quadrupole_coupling_size_MHz": 23.5, "highest_NQR_line_MHz": 11.9}}}, "structure": {"cell": {"a": 13.813, "b": 12.128, "c": 7.108, "beta": 106.78}, "sites": [["Cs", "4e", 0, 0.2095, 0.25], ["Zn", "8f", 0.2225, 0.0799, 0.7585], ["In", "4e", 0, 0.6456, 0.25], ["Cl", "8f", 0.1122, 0.4567, 0.1483], ["Cl", "8f", 0.1366, 0.0237, -0.0185], ["Cl", "8f", 0.2014, 0.259, 0.7028]], "relaxed_in": "r²SCAN+rVV10", "starting_structure": "a calculated one from the Alexandria database"}, "ground_state": {"method": "r²SCAN+rVV10", "program": "dft", "energy_above_hull_meV_per_atom": 36, "magnetic_order": "none"}, "notes_on_the_results": {"notes": ["By Löwdin's projections, Cl1's p orbital along the axis of Vzz holds 1.77 electrons, and the two across it 1.88 each on average; Cl2's p orbital along the axis of Vzz holds 1.80 electrons, and the two across it 1.91 each on average; Cl3's p orbital along the axis of Vzz holds 1.78 electrons, and the two across it 1.91 each on average. These counts move charge from anions to cations, so they compare only between sites with like neighbours, and to about 0.03 electron. In our tests an imbalance of under 0.2 electron followed the gradient poorly.", "Where the asymmetry is near 1, Vzz's sign and axis say little.", "The remaining notes are on the crystal's structure and ground state.", "The crystal's relaxation moved far from the starting structure."]}, "run_times": {"this_property": ["r²SCAN+rVV10 single point with electric field gradients (20 atoms, 75 k-points): 13 s on 16 vCPUs (Intel Xeon).", "r²SCAN+rVV10 single point (20 atoms, 75 k-points): 26 s on 16 vCPUs (Intel Xeon).", "Together these used 10 vCPU-minutes."]}}